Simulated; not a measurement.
{"formula": "ZnCr2Te4", "space_group": "Fd-3m", "property": "phonon spectrum", "method": {"name": "harmonic phonons by finite displacements in r²SCAN+rVV10", "program": "The DFT code for the forces and phonopy 4.13 for the interpolation, with our own scripts for the force constants and sums", "known_error": "In our tests on crystals that r²SCAN makes magnetic metals, the highest optical frequency at Γ, without any longitudinal shift, was typically 4% from the measured one and at worst 19% (12 crystals), but it gave a stable ferromagnet (hcp Co) a large imaginary mode in two programs."}, "notes": ["The force constants are from frozen waves at 3 distinct wavevectors, on a superlattice that is at least 16 Å across.", "The electrons are smeared by 0.15 eV, which weakens any anomaly that comes from the Fermi surface.", "The sums over the modes are given whether or not the crystal survives to each temperature, and leave out anharmonicity, thermal expansion, the electrons' part and the spins' part.", "The k-points can move a metal's low modes far: in our tests a denser mesh raised one by half in one metal, and made a large imaginary one real in another.", "An instability that the Fermi surface causes between the calculated wavevectors could be missed, as could a weak one to a uniform strain.", "The Debye temperature is that of a Debye spectrum with the same mean frequency, and can lie far from the usual one, which rests on the sound waves.", "The dispersion's lines are in the reciprocal axes of the conventional cell, and run from Γ up to the wave that doubles the primitive cell. A point with * is interpolated, which is least sure for the lowest branches, and can make a real mode imaginary.", "The values leave out spin–orbit coupling.", "The remaining notes are on the crystal's structure and ground state.", "r²SCAN+rVV10 can give a metal moments that are too large, or that the real one lacks, and can choose the wrong order."], "caution": "Some of these results are doubtful; see the notes after them.", "structure": {"origin_choice": 2, "cell": {"a": 11.343}, "sites": [["Zn", "8a", 0.125, 0.125, 0.125], ["Cr", "16d", 0.5, 0.5, 0.5], ["Te", "32e", 0.2592, 0.2592, 0.2592]], "relaxed_in": "r²SCAN+rVV10", "starting_structure": "a calculated one, made by putting other elements into a structure from the Materials Project or the Crystallography Open Database and relaxing it with the learned potential PET-OMat"}, "values": {"has_imaginary_modes": false, "highest_frequency_cm-1": 263, "optical_frequencies_at_gamma_cm-1": [72, 72, 72, 73, 73, 73, 86, 86, 86, 106, 106, 106, 110, 110, 113, 113, 131, 131, 131, 149, 165, 166, 166, 166, 181, 181, 181, 216, 216, 220, 220, 220, 239, 239, 239, 252, 252, 252, 263], "frequencies_at_zone_boundary_cm-1": {"L": [41, 41, 57, 57, 65, 74, 74, 88, 90, 94, 97, 97, 102, 107, 107, 111, 111, 112, 116, 116, 126, 126, 138, 148, 170, 170, 175, 175, 178, 186, 216, 217, 217, 224, 224, 233, 233, 242, 242, 244, 252, 254], "X": [55, 55, 57, 57, 82, 82, 82, 82, 92, 92, 92, 92, 104, 104, 111, 111, 111, 111, 111, 111, 125, 125, 142, 142, 171, 171, 173, 173, 185, 185, 217, 217, 221, 221, 228, 228, 238, 238, 239, 239, 248, 248]}, "dispersion_cm-1": {"(ζ, 0, 0)": {"ζ = 0": [0, 0, 0, 72, 72, 72, 73, 73, 73, 86, 86, 86, 106, 106, 106, 110, 110, 113, 113, 131, 131, 131, 149, 165, 166, 166, 166, 181, 181, 181, 216, 216, 220, 220, 220, 239, 239, 239, 252, 252, 252, 263], "ζ = 1/2*": [33, 33, 54, 68, 68, 76, 76, 79, 80, 83, 89, 89, 103, 111, 111, 111, 111, 112, 117, 125, 126, 126, 146, 148, 169, 169, 177, 177, 181, 181, 216, 218, 219, 220, 220, 239, 239, 240, 246, 246, 249, 255], "ζ = 1": [55, 55, 57, 57, 82, 82, 82, 82, 92, 92, 92, 92, 104, 104, 111, 111, 111, 111, 111, 111, 125, 125, 142, 142, 171, 171, 173, 173, 185, 185, 217, 217, 221, 221, 228, 228, 238, 238, 239, 239, 248, 248]}, "(ζ, ζ, 0)": {"ζ = 0": [0, 0, 0, 72, 72, 72, 73, 73, 73, 86, 86, 86, 106, 106, 106, 110, 110, 113, 113, 131, 131, 131, 149, 165, 166, 166, 166, 181, 181, 181, 216, 216, 220, 220, 220, 239, 239, 239, 252, 252, 252, 263], "ζ = 1/2*": [39, 47, 59, 68, 69, 74, 78, 79, 84, 84, 85, 104, 104, 111, 111, 112, 112, 113, 116, 117, 121, 126, 141, 146, 171, 171, 175, 175, 181, 184, 216, 217, 217, 223, 225, 232, 238, 242, 242, 246, 249, 251], "ζ = 1": [55, 55, 57, 57, 82, 82, 82, 82, 92, 92, 92, 92, 104, 104, 111, 111, 111, 111, 111, 111, 125, 125, 142, 142, 171, 171, 173, 173, 185, 185, 217, 217, 221, 221, 228, 228, 238, 238, 239, 239, 248, 248]}, "(ζ, ζ, ζ)": {"ζ = 0": [0, 0, 0, 72, 72, 72, 73, 73, 73, 86, 86, 86, 106, 106, 106, 110, 110, 113, 113, 131, 131, 131, 149, 165, 166, 166, 166, 181, 181, 181, 216, 216, 220, 220, 220, 239, 239, 239, 252, 252, 252, 263], "ζ = 1/4*": [25, 25, 52, 68, 68, 69, 76, 76, 81, 87, 87, 89, 107, 107, 109, 111, 111, 115, 115, 123, 128, 128, 147, 150, 168, 168, 178, 178, 178, 181, 216, 216, 218, 221, 221, 237, 237, 244, 247, 247, 250, 258], "ζ = 1/2": [41, 41, 57, 57, 65, 74, 74, 88, 90, 94, 97, 97, 102, 107, 107, 111, 111, 112, 116, 116, 126, 126, 138, 148, 170, 170, 175, 175, 178, 186, 216, 217, 217, 224, 224, 233, 233, 242, 242, 244, 252, 254]}}, "density_of_states": {"bin_width_cm-1": 20, "percent_of_modes": [0, 1, 5, 11, 11, 19, 6, 4, 10, 4, 7, 11, 11, 0]}, "mean_frequency_cm-1": 146, "mean_frequency_by_element_cm-1": {"Zn": 135, "Cr": 211, "Te": 117}, "debye_temperature_of_the_mean_frequency_K": 281, "widest_gap_cm-1": 29, "branch_groups": [{"branches": 22, "range_cm-1": [0, 131], "kinetic_energy_percent": {"Te": 81, "Zn": 12}}, {"branches": 8, "range_cm-1": [138, 186], "kinetic_energy_percent": {"Te": 56, "Zn": 41}}, {"branches": 12, "range_cm-1": [215, 263], "kinetic_energy_percent": {"Cr": 85, "Te": 15}}], "zero_point_energy_meV_per_atom": 27.2, "vibrational_free_energy_meV_per_atom": {"50 K": 26, "100 K": 22, "200 K": 0, "298 K": -34, "600 K": -179, "1000 K": -431}, "vibrational_entropy_J_per_K_mol_atoms": {"50 K": 4.7, "100 K": 13.8, "200 K": 27.8, "298 K": 37.0, "600 K": 54.0, "1000 K": 66.7}, "isochoric_heat_capacity_J_per_K_mol_atoms": {"50 K": 8.9, "100 K": 17.3, "200 K": 22.5, "298 K": 23.8, "600 K": 24.6, "1000 K": 24.8}, "isochoric_specific_heat_at_298_K_J_per_g_K": 0.245, "mean_on_site_force_constant_N_per_m": {"Zn": 79, "Cr": 146, "Te": 120}, "rms_displacement_along_one_axis_at_298_K_Å": {"Zn": 0.105, "Cr": 0.088, "Te": 0.09}, "rms_displacement_along_one_axis_at_0_K_Å": {"Zn": 0.048, "Cr": 0.043, "Te": 0.037}}, "ground_state": {"method": "r²SCAN+rVV10", "program": "dft", "energy_above_hull_meV_per_atom": 0, "magnetic_order": "ferromagnetic"}, "notes_on_the_results": {"notes": ["The zone's boundary is listed only where a wave doubles the cell. The softest mode there has 79% of its kinetic energy on Te and 16% on Cr, and moves the atoms mostly across the wavevector.", "It's calculated as a metal, without LO–TO splitting, so if the real crystal has a gap, the top of each band of modes may be too low.", "The forces are those of its calculated ferromagnetic order at 0 K.", "The remaining notes are on the crystal's structure and ground state.", "The ground state's bands, in r²SCAN+rVV10, touch or overlap only slightly, and that functional can close a real gap.", "Spin–orbit coupling takes the ground state's density of states at the Fermi level from 0.02 to 0.11 per eV per atom."]}, "run_times": {"this_property": ["r²SCAN+rVV10 single point (14 atoms, 128 k-points, spin-polarised): 43 s on 4 vCPUs (AMD EPYC).", "r²SCAN+rVV10 single point, 14 runs (spin-polarised): from 70 s (14 atoms, 128 k-points) to 2.8 min (28 atoms, 64 k-points) on 16 vCPUs (AMD EPYC), summing to 30 min.", "phonopy, phonon spectrum and thermal properties from given force constants (14 atoms): 2 s on 4 vCPUs (AMD EPYC).", "phonopy, phonon density of states from given force constants (14 atoms): 1 s on 4 vCPUs (AMD EPYC).", "phonopy, phonon dispersion from given force constants (14 atoms): 2 s on 4 vCPUs (AMD EPYC).", "Together these used 7.9 vCPU-hours."]}}